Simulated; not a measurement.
{"formula": "SrFe2AsN", "space_group": "Cmcm", "property": "magnetic moments under pressure", "method": {"name": "r²SCAN, from cells of slightly less and more volume with the shape and atoms relaxed, at 0 K", "program": "dft", "known_error": "In our tests of r²SCAN on three strongly magnetic metals, the net moment's fall with pressure was within 12% of the measured one in two of them, but three times too small in YFe₂, and in 29 crystals whose d ln m/d ln V was 1 or more, another meta-GGA found no magnetic order in half, and typically differed by a factor of two in the rest."}, "notes": ["The remaining notes are on the crystal's structure and ground state.", "r²SCAN can give a metal moments that are too large, or that the real one lacks, and can choose the wrong order."], "caution": "The crystal's structure or ground state is in some doubt; see the notes after the results.", "structure": {"cell": {"a": 3.797, "b": 11.11, "c": 7.375}, "sites": [["Sr", "4c", 0, 0.4582, 0.25], ["Fe", "8f", 0, 0.1625, 0.0503], ["As", "4c", 0, 0.7317, 0.25], ["N", "4a", 0, 0, 0]], "relaxed_in": "r²SCAN", "starting_structure": "a calculated one, made by putting other elements into a structure from the Materials Project or the Crystallography Open Database and relaxing it with the learned potential PET-OMat"}, "values": {"log_moment_slope_with_log_volume": 0.64, "hydrostatic_bulk_modulus_GPa": 96.5}, "ground_state": {"method": "r²SCAN", "program": "dft", "energy_above_hull_meV_per_atom": 37, "magnetic_order": "antiferromagnetic"}, "notes_on_the_results": {"notes": ["With 2% less and more volume (steps of 0.02 in ln V), and the shape and atoms relaxed, in the same magnetic order, the pressure changes by +2.02 and −1.84 GPa, which is a bulk modulus of 96.5 GPa. Each 1% of volume changes a by 0.35%, b by 0.28% and c by 0.37%.", "The integral of the spin density's size, which is 1.28 μB per atom, changes by −1.31% when squeezed and by +1.23% when stretched, so d ln m/d ln V is 0.64.", "The remaining notes are on the crystal's structure and ground state.", "The ground state's bands, in r²SCAN, touch or overlap only slightly, and that functional can close a real gap."]}, "run_times": {"this_property": ["r²SCAN relaxation in a fixed cell, 6 runs (20 atoms, 300 k-points, spin-polarised): from 27 s (1 step) to 2.3 min (5 steps) on 16 vCPUs, summing to 7.9 min."]}}